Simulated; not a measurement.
{"formula": "Ti2Ta5Nb", "space_group": "I4/mmm", "property": "plasma frequency and Fermi velocity", "method": {"name": "r²SCAN", "program": "The DFT code and BoltzTraP2 26.3.1", "known_error": "In our tests on 28 metals, its plasma frequencies missed the measured ones by 13% in the median and were mostly too high, most of all in the magnets Fe and FeSn, at 1.7 and 2.6 times the measured."}, "notes": ["BoltzTraP2 interpolated the bands from 196 irreducible k-points. The sums over the Fermi surface are at 300 K, without spin–orbit coupling. The plasma frequency is Drude's, unscreened. All electrons are taken to have one mean free path λ, which isn't calculated. Correlations that make electrons heavier are left out.", "These are the figures of the magnetic order that is given, and can change much with that order.", "The remaining notes are on the crystal's structure and ground state.", "r²SCAN can give a metal moments that are too large, or that the real one lacks, and can choose the wrong order."], "values": {"plasma_frequency_eV": 5.89, "rms_fermi_velocity_1e5_m_per_s": 4.13, "resistivity_times_mean_free_path_1e-16_ohm_m2": 6.31, "lowest_plasma_frequency_eV": 5.8, "highest_plasma_frequency_eV": 6.05, "resistivity_times_mean_free_path_along_best_axis_1e-16_ohm_m2": 6.18, "resistivity_times_mean_free_path_along_worst_axis_1e-16_ohm_m2": 6.38}, "structure": {"cell": {"a": 6.587, "c": 6.572}, "sites": [["Ti", "4c", 0, 0.5, 0], ["Ta", "2a", 0, 0, 0], ["Ta", "8f", 0.25, 0.25, 0.25], ["Nb", "2b", 0, 0, 0.5]], "relaxed_in": "r²SCAN", "starting_structure": "a calculated one from the Alexandria database"}, "ground_state": {"method": "r²SCAN", "program": "dft", "energy_above_hull_meV_per_atom": 61, "magnetic_order": "antiferromagnetic"}, "notes_on_the_results": {"notes": ["The plasma frequency is 5.80 eV in the ab plane and 6.05 along c, with a root mean square of 5.89. On their own k-mesh, these sums have 1.38 states per eV and atom at the Fermi level.", "The resistivity times λ is 6.38 × 10⁻¹⁶ Ω m² in the ab plane and 6.18 along c, with a harmonic mean of 6.31."]}, "run_times": {"this_property": ["r²SCAN single point with band energies, 5 runs (16 atoms, 360 k-points, spin-polarised): from 34 s (bands at 36 k-points) to 2.1 min (bands at 320 k-points) on 16 vCPUs (Intel Xeon), summing to 6.6 min.", "BoltzTraP2, band interpolation and Boltzmann transport, 3 runs (16 atoms, 40 bands): from 7 s (36 irreducible k-points) to 11 s (196 irreducible k-points) on 4 vCPUs (AMD EPYC), summing to 25 s.", "Together these used 1.8 vCPU-hours."]}}